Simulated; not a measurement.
{"formula": "Tl2Pm2US6", "space_group": "C2/m", "property": "relaxed structure and formation energy", "method": {"name": "r²SCAN+rVV10", "program": "Our DFT code, and our DFT code for spin–orbit coupling", "known_error": "On compounds of Pa to Cm in our tests, with or without rVV10, it missed over 50 measured formation enthalpies by 0.07 to 0.08 eV per atom and 147 volumes by 2.2% on average. Its competing phases and elements may have used any of our builds. Put on one zero, their energies agreed within 0.13 meV per atom in nine of ten, but about one magnetic run in fifty ended in another state."}, "notes": ["A learned potential took the relaxation's first steps, and DFT finished it. No distortion of lower symmetry was looked for, except any that an order of spins or orbitals brings, so the crystal may be unstable against one.", "The values with spin–orbit coupling rest on a further run, with no atom moved and the spins started along c. All the others leave it out. With Pa to Cm we haven't tested the coupling's effect on the formation energy against measurement, and it can differ much between functionals and between programs.", "The hull is built from a list of measured and predicted phases of these elements, in the same method. Most of those were relaxed by a learned potential and then loosely by DFT, which in a few left the potential's cell as it was.", "The density takes Pm's mass number as 145.", "A label such as S1 counts that element's sites, in the structure's order.", "Our list of phases has no other structure of this formula, so none was compared.", "Pm is calculated as trivalent, with its 4f electrons held in the core, so their moment and levels are left out. Its PAW file is pslibrary's, regenerated with an added f projector that was set by agreement with VASP.", "A partly filled 5f shell has several states in r²SCAN, and a calculation can end in one that is up to 0.1 eV per atom above the lowest, with another gap and another ranking of the magnetic orders.", "The moments on uranium are the spins alone, without the orbital moment, which opposes the spin and is usually as large or larger. The real moments on uranium, and their order, may be quite different, or they may vanish.", "Its gap is called direct or indirect in the zone of the magnetic cell, which is twice as large as the crystal's primitive cell and folds its bands. r²SCAN puts the filled 5f levels of uranium too high and the empty ones too low, so the real gap may be much wider than r²SCAN's.", "With spin–orbit coupling a gap in r²SCAN+rVV10 is usually too narrow, so it needn't be nearer the real one than the gap without.", "r²SCAN+rVV10 can choose the wrong magnetic order, or give one to a crystal that really has none."], "caution": "Some of these results are doubtful; see the notes after them.", "structure": {"cell": {"a": 7.074, "b": 12.269, "c": 7.778, "beta": 108.03}, "sites": [["Tl", "4g", 0, 0.1691, 0], ["Pm", "4h", 0, 0.3334, 0.5], ["U", "2c", 0, 0, 0.5], ["S", "4i", 0.251, 0, 0.2986], ["S", "8j", 0.228, 0.1625, 0.7001]], "relaxed_in": "r²SCAN+rVV10", "before_relaxation": {"source": "a calculated one from the Alexandria database", "space_group": "C2/m", "cell": {"a": 7.097, "b": 12.291, "c": 7.909, "beta": 107.77}, "sites": [["Tl", "4g", 0, 0.1691, 0], ["Pm", "4h", 0, 0.3334, 0.5], ["U", "2c", 0, 0, 0.5], ["S", "4i", 0.2498, 0, 0.3023], ["S", "8j", 0.2252, 0.1613, 0.6957]]}}, "values": {"formation_energy_eV_per_atom": -1.688, "energy_above_hull_meV_per_atom": 57, "band_gap_eV": 0.84, "gap_is_direct": true, "least_direct_gap_eV": 0.84, "density_g_per_cm3": 5.84, "volume_Å3_per_atom": 29.18, "magnetic_order_without_4f_moments": "antiferromagnetic", "kind_of_order_is_decided_in_this_method": false, "net_moment_without_4f_moments_μB_per_formula_unit": 0.0, "formation_energy_with_spin_orbit_eV_per_atom": -1.661, "band_gap_with_spin_orbit_eV": 0.73, "dimensions_of_bonding": 3, "is_polar": false, "nearest_neighbours_Å": {"U–S": 2.71, "Pm–S": 2.8, "Tl–S": 3.21}, "neighbours": {"Tl": "6 S (2 at 3.21, 2 at 3.22 and 2 at 3.26 Å) [TlS₆ octahedron, angles 75 to 103°]", "Pm": "6 S (2 at 2.80, 2 at 2.82 and 2 at 2.83 Å) [PmS₆ octahedron, angles 83 to 95°]", "U": "6 S (2 at 2.71 and 4 at 2.73 Å) [US₆ octahedron, angles 86 to 94°]", "S1": "1 U at 2.71 Å, 2 Pm at 2.83 Å and 2 Tl at 3.21 Å", "S2": "1 U at 2.73 Å, 2 Pm at 2.80 and 2.82 Å and 2 Tl at 3.22 and 3.26 Å"}, "lowest_mixture_of_other_formulas": [{"formula": "Pm2US5", "space_group": "Pnma", "share_of_atoms": 0.485, "formation_energy_eV_per_atom": -2.225, "structure_is_by_analogy": true}, {"formula": "Tl4US4", "space_group": "C2/m", "share_of_atoms": 0.273, "formation_energy_eV_per_atom": -0.938, "structure_is_from": "Alexandria"}, {"formula": "TlPmS2", "space_group": "R-3m", "share_of_atoms": 0.242, "formation_energy_eV_per_atom": -1.695, "structure_is_by_analogy": true}], "energy_above_that_mixture_meV_per_atom": 57}, "notes_on_the_results": {"notes": ["Through its 6 S, Tl shares edges with 3 Tl, 4 Pm and 2 U, and corners with 4 Pm and 2 U. Through its 6 S, Pm shares edges with 4 Tl, 3 Pm and 3 U, and corners with 4 Tl. Through its 6 S, U shares edges with 4 Tl and 6 Pm, and corners with 4 Tl.", "The formation energy is relative to hcp Tl, double hcp Pm, α-U and orthorhombic S₈.", "Formation energies here have false steps from one lanthanide to the next. The energy above the hull mostly cancels these steps. These calculations overstate the lanthanides' contraction. In our r²SCAN tests against measured cells, insulators' volumes were typically 2% too large with Pr or Nd and 1 to 2% too small with Dy to Tm, against 0.5% too large with Y, La or Lu.", "Promethium and uranium have no stable isotopes, so this crystal is radioactive.", "The magnetic order is undecided, since the lowest states are too close to rank with confidence.", "The gap depends on the order: in r²SCAN+rVV10 and on the same k-points, another state, with a net moment of 2.0 μB per formula unit, has a gap that is 0.13 eV narrower.", "In its magnetic order, a distortion strains the crystal by up to 0.3%, which is averaged out in the structure that is given.", "Spin–orbit coupling changes the gap by at most a third, and on average narrows the direct gaps by under a third of the least one, so the bands are taken not to be inverted by it.", "The earlier builds can't add it with PAW files that hold 4f electrons in the core. The runs started from the ground state's moments, but not from its filling of the f orbitals, and may have ended in another. The two runs' gaps are 0.80 eV with the coupling and 0.91 eV without it, and the gap that is given adds that change to the ground state's own. The run with the coupling was started afresh, and also from the state without it. The starts ended within 0.1 meV per atom of each other, and the first is given. The spins' common axis was held where it started, and another may be lower in energy."]}, "run_times": {"relaxation_and_ground_state": ["The learned potential PET-OMat, first guess at the structure, which DFT may not use (11 atoms): 11 s on 4 vCPUs (Intel Xeon).", "Our DFT code, r²SCAN+rVV10 single point, 2 runs (11 atoms): 22 s (63 k-points, light settings) and 26 s (30 k-points, spin-polarised) on 4 vCPUs (Intel Xeon).", "Our DFT code, r²SCAN+rVV10 single point, 9 runs (spin-polarised): from 5 s (11 atoms, 4×4×4 k-mesh, light settings) to 50 s (22 atoms, 32 k-points, light settings) on 16 vCPUs, summing to 3.9 min.", "Our DFT code, r²SCAN+rVV10 relaxation, 4 runs (spin-polarised): from 39 s (11 atoms, 135 k-points, 2 steps) to 7.2 min (22 atoms, 72 k-points, 2 steps) on 16 vCPUs, summing to 16 min.", "Our DFT code, r²SCAN+rVV10 relaxation (22 atoms, 32 k-points, spin-polarised, 8 steps): 22 min on 32 vCPUs (Intel Xeon).", "Our DFT code, r²SCAN+rVV10 relaxation, with its SCF unconverged (22 atoms, 32 k-points, spin-polarised): 5.3 min on 16 vCPUs (Intel Xeon).", "Our DFT code, r²SCAN+rVV10 single point with band energies, 3 runs (22 atoms, 72 k-points, spin-polarised): from 41 s (bands at 30 k-points) to 2.5 min (bands at 155 k-points) on 16 vCPUs, summing to 4.2 min.", "Our DFT code, r²SCAN+rVV10 single point with band energies (22 atoms, 24 k-points, bands at 13 k-points, spin-polarised): 42 s on 16 vCPUs (Intel Xeon).", "Our DFT code, r²SCAN+rVV10+SOC single point with band energies, 2 runs (22 atoms, 24 k-points, bands at 13 k-points, with a search for the band edges over many further k-points): 2.8 min and 3.2 min (after an SCF without the coupling) on 16 vCPUs (Intel Xeon).", "Together these used 22 vCPU-hours."]}}